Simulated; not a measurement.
{"what": "The least recoil energy that knocks HfF off a surface, as in sputtering and in the ion step of plasma atomic layer etching", "surface": "a rearranged form of amorphous HfO₂ with F, then modified (O replaced by 2 F: 2 in the cell, or 1.7 per nm²)", "kick": "It's given to the group HfF, led by its Hf, along the outward normal. All its atoms get the same velocity, whereas a real collision usually hits one. Of a recoil of the Hf alone, only 90% would be the motion of the group as a whole, so its threshold could be quite different.", "series": "Other records change the material, its ending, the modifier, its coverage, the kicked atoms or the angle.", "method": "Born–Oppenheimer molecular dynamics in plane-wave PAW DFT, with r²SCAN in VASP, a cutoff of 400 eV and no dipole correction. It has Γ alone, Gaussian smearing of 0.08 eV, whose free energy it follows, and the PAW files F, H, Hf_pv and O.", "search": "The kicked atoms are given one common velocity, and the rest start still, at 0 K. Velocity Verlet moves them on VASP's forces, with no thermostat and a time step that keeps each move under about 0.1 Å. As bonds stretch, the electrons are solved again from spin-polarised starts, and a lower state is taken. A trial near the threshold then goes back to about where that state became the lower. The energy that it still gains is added to the outward motion of the kicked atoms and their ligands. A trial ends once the leading atom has turned back, or has come clear, with whatever it carries, by 2.5 Å more than the covalent radii's sum and at least 4 Å, or by 0.8 Å less once it's over the whole slab and pulled by under 0.2 eV/Å. One that does neither in 1.6 ps or 700 steps, or that nears the slab's next image, counts as not leaving. One that is clear counts as leaving if it has energy to spare. That is its kinetic energy along the normal, less the binding that remains and the numerical drift of the total energy, of which a hot molecule, or one with atoms that weren't kicked, is charged only its rise's share. The binding comes from the slab and the fragment calculated apart, each neutral and as it stands. Kicks are tried until one that takes it off and one that doesn't lie within 6%. That assumes that a stronger kick never does less, which can fail where the atom runs into others or can take them with it. Where that seemed likely, a weaker kick was tried too.", "limits": "This is one site and one direction, and counts only the first flight. What leaves is taken to be neutral, and the electrons stay in their lowest state that was found. Their total spin is free to change, which a real flight may be too quick for, and would then cost more. There are no vibrations, which would spread the threshold, and no spin–orbit coupling, which would lower it for a heavy open-shell atom. It isn't the ion energy at which sputtering begins, since an ion passes on only part of its energy, and that has to be turned outwards.", "check_against_measurements": "Three thresholds in r²SCAN were checked against electron-beam damage. A threshold's largest part is the energy to free an atom, which was checked by 24 elements' cohesive energies, without zero-point or spin–orbit terms. In r²SCAN those are a mean of 0.36 eV (6%) off, and the differences between elements 0.51 eV (25%), of which 94% have the right sign. The three thresholds meet the marks that were set beforehand, and those differences miss theirs, of 20%. Neither check has a surface of this sort, so it's unchecked.", "slab": "Hf₂₈F₁₂H₆O₅₃, over 119 Å². The slab was cut from a glass that the learned potential PET-MAD-S 1.6 quenched from the melt, and that r²SCAN+rVV10 relaxed to zero stress. Its lower part is held, and carries three split water molecules. That potential placed the water, and annealed the slab, and r²SCAN+rVV10 then chose among several forms. The top's F atoms took the places of the hydroxyls from four split water molecules. This is one patch of 1.2 nm² of one glass, whose sites differ from each other and from other patches'. All that, and any count in its name, describes the surface as it was first made. A further search with nothing added, on learned potentials and then in DFT, found a rearranged form, which is the start here. Its energy against the first, in eV a cell, is -0.29 in r²SCAN+rVV10, -0.28 in RPBE and -0.23 in rev-vdW-DF2. Back bonds broken: 5 Hf–F and 4 Hf–O. New ones: 3 Hf–O and 4 Hf–F. A real surface needn't have this form. The modified layer is the lowest, in r²SCAN+rVV10 in our DFT code, of those that learned potentials proposed after 6,585 trial structures. A plasma leaves a layer that is less ordered, and often thicker. Its lattice is r²SCAN+rVV10's, from our DFT code. Its free atoms were relaxed in r²SCAN in VASP, to a largest force of 0.04 eV/Å.", "threshold_in_r²SCAN": {"eV": 10.0, "between_eV": [10.0, 10.55], "found": "where the spare energy vanishes, by interpolation", "the_Hf_leaves_just_above_it_as": "HfF₄", "note": "After a kick of 10.0 eV, HfF₄ comes clear, but too slowly along the normal to get away. It then still has 0.5 eV of sideways motion, and wasn't followed further, so it might bounce off, and a kick under this threshold remove it in the end."}, "the_kicked_atoms": {"about": "In r²SCAN, before the kick. Bonds are judged by distance, up to 1.25 times the covalent radii's sum, but none is counted between a compound's cations, and only one for an H on a non-metal. Bader's charges scatter by about 0.1 e between like atoms.", "kicked_mass_Da": 197.5, "depth_of_the_Hf_under_the_highest_atom_Å": 1.76, "bonds_to_the_rest_Å": {"Hf–O": [2.74], "Hf–F": [2.04, 2.07, 2.08, 2.13, 2.18, 2.26]}, "bonds_within_the_group_Å": {"Hf–F": [1.86]}, "Bader_charges_e": {"the_kicked_Hf": 2.79, "the_whole_group": 2.16, "mean_of_the_atoms_that_hold_it": {"F": -0.74, "O": -1.31}}, "the_slab's_gap_on_these_k_points_eV": 4.38}, "frozen_removal_energy": {"about": "The energy to take the kicked atoms far away with every atom frozen, theirs and the slab's, as single points on the r²SCAN structure. The slab and the free atoms are each neutral, and each the lowest that a few starting spins led to. The other methods start from r²SCAN's electronic states, and only rVV10 has long-range dispersion. Nothing relaxes, so it's more than a desorption energy.", "eV": {"r²SCAN": 21.89, "r²SCAN+rVV10": 22.19, "PBEsol": 20.97, "RPBE": 18.92, "HSE06": 22.55}, "the_methods": "agree that it costs energy", "spread_eV": 3.63, "spread_%_of_r²SCAN's": 16.6, "moments_in_r²SCAN_μB": {"free HfF": 1, "the slab that is left": 2.98}}, "trials_in_r²SCAN": [{"kick_eV": 8.5, "outcome": "the Hf turned back", "after_fs": 671, "steps_calculated": 225, "highest_rise_of_the_group's_centre_Å": 2.94, "drift_of_the_total_energy_%_of_the_kick": 17.0}, {"kick_eV": 10.0, "outcome": "HfF₄ comes clear, but would fall back", "after_fs": 451, "steps_calculated": 159, "highest_rise_of_the_group's_centre_Å": 4.35, "binding_that_remains_eV": 0.03, "spare_eV": -0.02, "drift_of_the_total_energy_%_of_the_kick": 12.1}, {"kick_eV": 10.55, "outcome": "HfF₄ leaves", "after_fs": 324, "steps_calculated": 113, "highest_rise_of_the_group's_centre_Å": 3.99, "binding_that_remains_eV": 0.09, "spare_eV": 0.48, "drift_of_the_total_energy_%_of_the_kick": 7.8}, {"kick_eV": 15.42, "outcome": "HfF₅ comes clear, but would fall back", "after_fs": 219, "steps_calculated": 84, "highest_rise_of_the_group's_centre_Å": 4.84, "kinetic_energy_along_the_normal_eV": 4.18, "binding_that_remains_eV": 4.34, "spare_eV": -0.5, "drift_of_the_total_energy_%_of_the_kick": 3.5}, {"kick_eV": 16.27, "outcome": "HfF₅ leaves", "after_fs": 206, "steps_calculated": 82, "highest_rise_of_the_group's_centre_Å": 4.8, "kinetic_energy_along_the_normal_eV": 4.9, "binding_that_remains_eV": 3.94, "spare_eV": 0.61, "drift_of_the_total_energy_%_of_the_kick": 3.3}, {"kick_eV": 18.57, "outcome": "HfF₅ leaves", "after_fs": 187, "steps_calculated": 83, "highest_rise_of_the_group's_centre_Å": 4.85, "kinetic_energy_along_the_normal_eV": 6.68, "binding_that_remains_eV": 3.35, "spare_eV": 2.92, "drift_of_the_total_energy_%_of_the_kick": 3.4}, {"kick_eV": 30.95, "outcome": "HfF₄ leaves", "after_fs": 137, "steps_calculated": 91, "highest_rise_of_the_group's_centre_Å": 5.06, "kinetic_energy_along_the_normal_eV": 14.51, "binding_that_remains_eV": 0.35, "spare_eV": 13.83, "drift_of_the_total_energy_%_of_the_kick": 1.7}], "the_slowest_flight_that_left": {"about": "In r²SCAN, after the kick of 10.55 eV. The rise, the kinetic energy and the pull are along the normal, for the centre of mass of the kicked atoms with any ligands that hung on them, less any that have broken away. Their moment is that within the PAW spheres, which hold only part of it.", "columns": ["fs", "rise_Å", "kinetic_energy_eV", "the_cell's_potential_energy_eV", "pull_back_eV_per_Å", "moment_μB"], "rows": [[16.67, 0.52, 9.29, 1.1, 4.24, 0.0], [34.6, 1.02, 6.64, 2.69, 6.07, 0.0], [58.6, 1.55, 3.38, 5.04, 5.8, 0.0], [91.6, 2.03, 1.62, 6.04, 1.7, 0.0], [136.59, 2.53, 1.17, 6.88, -0.37, 0.0], [187.59, 3.01, 0.72, 5.92, -1.18, 0.0], [255.23, 3.51, 0.61, 6.93, -0.59, 0.0]], "hardest_pull_eV_per_Å": 6.39, "at_a_rise_of_Å": 1.24, "as_HfF₄_comes_clear": {"angle_from_the_normal_deg": 33, "kinetic_energy_of_its_rotation_and_vibration_eV": 1.5, "kinetic_energy_of_the_slab_eV": 2.64, "largest_move_of_an_atom_of_the_slab_Å": 1.87}}, "tests_of_the_method": {"The frozen removal energy in r²SCAN on a shifted 2×2 mesh": {"eV": 21.9, "difference_eV": 0.0, "difference_%": 0.0}}, "structure": {"about": "In Å, with atoms counted from 0.", "cell": [[11.045, 0.0, 0.0], [-0.301, 10.819, 0.0], [0.0, 0.0, 26.6]], "symbols": ["O", "O", "O", "Hf", "Hf", "O", "O", "O", "Hf", "O", "Hf", "Hf", "O", "O", "O", "O", "O", "Hf", "O", "Hf", "Hf", "O", "O", "O", "O", "O", "O", "Hf", "O", "O", "Hf", "O", "Hf", "Hf", "O", "Hf", "O", "O", "O", "Hf", "O", "H", "H", "O", "H", "H", "O", "H", "H", "O", "Hf", "O", "O", "O", "O", "O", "Hf", "Hf", "O", "O", "Hf", "O", "O", "Hf", "O", "O", "O", "O", "Hf", "O", "Hf", "O", "Hf", "O", "O", "O", "O", "Hf", "F", "Hf", "F", "Hf", "Hf", "O", "F", "Hf", "O", "Hf", "F", "F", "F", "F", "O", "O", "F", "F", "F", "F", "F"], "positions": [[4.261, 1.958, 4.916], [9.528, 8.735, 4.066], [10.165, 4.413, 4.75], [1.026, 4.792, 4.981], [-0.088, 9.996, 4.558], [4.146, 7.474, 2.655], [6.901, 8.256, 4.61], [1.971, 3.436, 3.627], [3.057, 7.979, 4.209], [5.046, 4.194, 6.951], [2.333, 1.742, 4.914], [5.618, 2.347, 6.356], [9.872, 0.572, 5.287], [7.57, 2.533, 5.751], [1.544, 9.102, 3.87], [0.983, 5.385, 6.872], [2.018, 6.307, 4.3], [8.725, 8.243, 5.782], [9.403, 6.454, 6.39], [8.717, 4.309, 6.109], [5.617, 9.168, 6.042], [10.53, 9.066, 6.431], [4.279, 2.08, 8.061], [5.564, 0.263, 6.567], [1.72, 0.124, 5.932], [3.958, 7.954, 6.117], [6.887, 7.56, 6.973], [8.797, 1.012, 6.78], [7.66, 9.826, 6.836], [9.74, 2.813, 7.216], [-0.152, 6.857, 7.828], [7.726, 4.499, 7.956], [0.732, 10.249, 7.7], [0.517, 3.438, 7.92], [1.548, 3.061, 6.13], [6.206, 5.764, 7.69], [1.466, 8.172, 7.661], [6.846, 1.814, 8.203], [5.192, 9.052, 8.168], [3.387, 7.977, 8.179], [6.962, 5.309, 5.578], [6.879, 6.044, 4.958], [6.892, 8.544, 3.691], [1.034, 0.885, 3.479], [0.503, 1.544, 3.021], [2.618, 3.776, 3.006], [4.565, 9.685, 4.312], [4.377, 10.627, 4.22], [3.936, 6.808, 2.0], [4.176, 6.123, 8.343], [4.106, 3.965, 8.821], [9.343, 8.133, 8.701], [10.035, 0.155, 8.229], [10.325, 5.046, 8.606], [5.852, 4.412, 9.641], [2.814, 10.214, 8.586], [5.184, 0.31, 8.605], [7.311, 8.696, 8.764], [1.011, 1.485, 8.351], [3.909, 3.021, 10.967], [7.482, 3.121, 9.562], [-0.047, 3.128, 10.197], [0.337, 6.964, 9.933], [4.292, 4.933, 12.887], [6.747, 6.873, 9.451], [0.483, 9.871, 9.845], [4.49, 0.269, 10.529], [6.645, 10.51, 9.468], [10.784, 1.034, 9.985], [8.359, 4.419, 10.89], [10.219, 5.163, 10.57], [8.86, 1.678, 10.146], [2.353, 10.285, 10.704], [2.126, 3.958, 9.161], [6.575, 1.963, 11.003], [7.877, 8.937, 10.772], [2.847, 8.092, 10.166], [9.876, 8.568, 10.659], [6.22, 4.497, 12.387], [7.162, 6.077, 11.291], [4.811, 2.92, 13.546], [7.89, 0.177, 11.122], [4.929, 1.605, 11.994], [1.617, 1.285, 11.046], [6.508, 0.168, 12.671], [1.841, 3.349, 11.082], [9.101, 6.733, 11.141], [1.773, 7.031, 11.459], [2.832, 6.469, 13.14], [3.473, 0.423, 12.731], [5.117, 6.519, 11.841], [4.686, 5.405, 14.643], [0.803, 5.1, 11.707], [9.902, -0.262, 11.386], [3.143, 5.4, 10.999], [2.557, 3.797, 13.026], [2.145, 8.993, 12.273], [11.102, 7.934, 12.249], [7.334, 6.885, 13.016]], "held_atoms": [0, 1, 2, 3, 4, 5, 6, 7, 8, 9, 10, 11, 12, 13, 14, 15, 16, 17, 18, 19, 20, 21, 22, 23, 24, 25, 26, 27, 28, 29, 30, 31, 32, 33, 34, 35, 36, 37, 38, 39, 40, 41, 42, 43, 44, 45, 46, 47, 48], "kicked_atoms": [63, 91], "direction_of_the_kick": [0, 0, 1], "moves_of_over_0.2_Å_by_the_end_of_the_trial_at_10.55_eV": {"Hf 63": [0.03, -1.03, 4.24], "O 69": [0.11, 0.05, -0.2], "O 74": [-0.1, -0.07, -0.2], "F 78": [-0.12, -1.05, 5.23], "Hf 79": [0.08, 0.29, -0.05], "F 80": [0.95, -0.47, 0.11], "O 86": [0.1, 0.0, 0.3], "F 88": [1.2, -2.27, 5.8], "F 89": [-0.07, 0.34, 0.07], "F 90": [0.75, 1.15, 0.17], "F 91": [-1.04, -3.01, 1.67], "F 94": [0.17, 0.42, 0.31], "F 95": [1.69, 1.83, 3.01], "F 96": [0.26, 0.01, 0.02], "F 97": [0.18, 0.17, -0.02], "F 98": [-0.52, -1.75, -0.38]}}, "run_times": ["r²SCAN relaxation in VASP (99 atoms): 799 s on 16 vCPUs (AMD EPYC).", "single point in VASP (r²SCAN), 10 runs (93 to 99 atoms): 208 to 2,577 s each on 16 vCPUs (AMD EPYC, Intel Xeon).", "single points of a free atom or molecule in VASP, in several spin states (r²SCAN), 7 runs (2 to 6 atoms): 187 to 648 s each on 16 vCPUs (AMD EPYC, Intel Xeon).", "a leg of a r²SCAN trajectory in VASP, 23 runs (99 atoms): 1,100 to 5,049 s each on 16 vCPUs (AMD EPYC, Intel Xeon).", "single points in VASP (r²SCAN, r²SCAN+rVV10, PBEsol, RPBE), 2 runs (97 to 99 atoms): 363 to 2,159 s each on 16 vCPUs (AMD EPYC).", "single points of a free atom or molecule in VASP, in several spin states (r²SCAN, r²SCAN+rVV10, PBEsol, RPBE) (2 atoms): 215 s on 16 vCPUs (Intel Xeon).", "r²SCAN single point in VASP, with Bader's charges by critic2 (99 atoms): 219 s on 16 vCPUs (Intel Xeon).", "single points in VASP (r²SCAN, HSE06), 2 runs (97 to 99 atoms): 912 to 4,443 s each on 16 vCPUs (AMD EPYC).", "single points of a free atom or molecule in VASP, in several spin states (r²SCAN, HSE06) (2 atoms): 195 s on 16 vCPUs (Intel Xeon)."]}